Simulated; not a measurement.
{"formula": "GaAl7O12", "space_group": "R-3", "property": "surface energy and band edges", "of": {"face": "(0 1 -1 2)", "termination": "half a plane of O, with 4 O at 0.80 Å and 4 Al at 1.07 Å beneath it as cut"}, "method": {"name": "r²SCAN on a slab, with HSE06 for the band edges that are marked so", "program": "dft", "known_error": "In our tests on ten faces, ionisation energies were on average 0.4 eV off in HSE06 and 0.8 in r²SCAN, and up to 1.1 and 1.7 too low (MgO), and seven faces' affinities 0.3 and 0.4 eV off on average, and up to 0.9 and 1.2; the surface energy is untested."}, "notes": ["The band edges are the crystal's own, and leave out the face's states in the gap.", "The cut leaves half of one plane on each side, and a face that ends in a whole plane can have very different values.", "The cut breaks 23.7 Al–O (1.86 to 1.99 Å) bonds per nm², for the two new faces together.", "The slab is bare and stoichiometric. A learned potential (PET-OMat) chose its cut and starting positions, from which r²SCAN relaxed it, with its middle held. A reconstruction may have been missed.", "The remaining notes are on the crystal's structure and ground state.", "The gap in r²SCAN is typically 20 to 30% too narrow, by our tests."], "caution": "Some of these results are doubtful; see the notes after them.", "values": {"surface_energy_J_per_m2": 2.35, "ionisation_energy_eV": 8.78, "electron_affinity_eV": 2.42, "ionisation_energy_hse06_eV": 9.54, "electron_affinity_hse06_eV": 2.13, "gap_at_face_eV": 2.4, "filled_surface_states_above_valence_top_eV": 2.29, "empty_surface_states_below_conduction_bottom_eV": 1.67, "tensile_surface_stress_averaged_over_directions_N_per_m": 1.6, "outer_atoms_move_out_from_slab_middle_A": {"O": 0.06}}, "structure": {"cell": {"a": 9.575, "c": 13.056}, "sites": [["Ga", "6c", 0, 0, 0.1435], ["Al", "6c", 0, 0, 0.3511], ["Al", "18f", 0.0017, 0.5011, 0.1475], ["Al", "18f", 0.0024, 0.5004, 0.3514], ["O", "18f", 0.0005, 0.347, 0.7513], ["O", "18f", 0.0025, 0.1565, 0.2523], ["O", "18f", 0.0138, 0.179, 0.5833], ["O", "18f", 0.0139, 0.8276, 0.0815]], "relaxed_in": "r²SCAN", "starting_structure": "an ordered model of a disordered alloy, made by putting other elements into a structure from the Materials Project or the Crystallography Open Database and relaxing it with the learned potential PET-OMat", "slab": {"atoms": 120, "thickness_A": 15.4, "surface_cell": {"a": 7.04, "b": 9.58, "gamma": 90.0}}}, "ground_state": {"method": "r²SCAN", "program": "dft", "energy_above_hull_meV_per_atom": 8, "magnetic_order": "none"}, "notes_on_the_results": {"notes": ["The gap is wider than any in our tests, so the band edges may be off by more than in those.", "Another cut of this face gives 2.23 J/m².", "Another cut of this face gives 2.25 J/m²."]}, "run_times": {"this_property": ["The learned potential PET-OMat, first guess at the structure, which DFT may not use (40 atoms): 9 s on 4 vCPUs (AMD EPYC).", "The learned potential PET-OMat, screening and relaxations of candidate slabs, 4 runs: from 99 s (at most 128 atoms, 1 face) to 11 min (at most 200 atoms, 8 faces) on 16 vCPUs, summing to 18 min.", "r²SCAN relaxation in a fixed cell, 12 runs (cell with vacuum): from 20 s (80 atoms, 9 k-points, 5 steps) to 48 s (200 atoms, 4 k-points, 5 steps) on 16 vCPUs (AMD EPYC), summing to 6.4 min.", "r²SCAN single point, 19 runs: from 6 s (40 atoms, 54 k-points) to 48 s (200 atoms, 9 k-points, cell with vacuum) on 16 vCPUs (AMD EPYC), summing to 6.2 min.", "r²SCAN single point, 2 runs (40 atoms): 23 s (36 k-points) and 24 s (45 k-points) on 4 vCPUs (AMD EPYC).", "r²SCAN single point with band energies, 6 runs (9 k-points, cell with vacuum): from 52 s (120 atoms, bands at 17 k-points) to 70 s (200 atoms, bands at 6 k-points) on 16 vCPUs (AMD EPYC), summing to 5.8 min.", "r²SCAN single point with band energies (40 atoms, 3×3×3 k-mesh, bands at 1 k-point): 10 s on 4 vCPUs (AMD EPYC).", "HSE06 single point with band energies (40 atoms, 3×3×3 k-mesh, bands at 1 k-point): 32 s on 16 vCPUs (AMD EPYC).", "HSE06 single point, 6 runs (4 k-points, cell with vacuum): from 13 min (80 atoms) to 30 min (120 atoms) on 16 vCPUs (AMD EPYC), summing to 2.0 h.", "Together these used 41 vCPU-hours.", "These runs were for 6 cuts of its faces together."]}}